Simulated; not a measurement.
{"formula": "AgCd2GaSe2S2", "space_group": "Cm", "property": "surface energy and band edges", "of": {"face": "(2 0 -1)", "terminations": ["half a plane of Cd, with Ag at 0.18 Å beneath it as cut", "half a plane of Cd, with Se at 1.70 Å beneath it as cut"]}, "method": {"name": "r²SCAN+rVV10 on a slab", "program": "dft"}, "notes": ["The cut leaves half of one plane on each side, and a face that ends in a whole plane can have very different values.", "The cut breaks 4.7 Cd–Se (2.54 to 2.64 Å), 3.2 Ag–S (2.59 Å) and 1.6 Cd–S (2.52 Å) bonds per nm², for the two new faces together.", "The slab's two sides differ, so its energy and stress are their means, and any pair of numbers is in the order of the terminations.", "The slab is bare and stoichiometric. A learned potential (PET-OMat) chose its cut.", "The remaining notes are on the crystal's structure and ground state.", "r²SCAN+rVV10 puts Cu's and Ag's filled d levels too high, so such a compound's gap is typically 0.6 to 1.1 eV too narrow, and can close."], "caution": "Some of these results are doubtful; see the notes after them.", "values": {"mean_surface_energy_J_per_m2": null, "ionisation_energy_eV": null, "electron_affinity_eV": null}, "structure": {"cell": {"a": 14.988, "b": 4.046, "c": 7.223, "beta": 115.86}, "sites": [["Ag", "2a", 0, 0, 0], ["Cd", "2a", 0.2117, 0, 0.882], ["Cd", "2a", 0.7344, 0, 0.4397], ["Ga", "2a", 0.4801, 0, 0.4591], ["Se", "2a", 0.3009, 0, 0.2993], ["Se", "2a", 0.8032, 0, 0.8294], ["S", "2a", 0.024, 0, 0.6654], ["S", "2a", 0.5487, 0, 0.2384]], "relaxed_in": "r²SCAN+rVV10", "starting_structure": "a calculated one from the Alexandria database", "slab": {"atoms": 64, "thickness_A": 24.9, "surface_cell": {"a": 8.07, "b": 8.09, "gamma": 104.5}}}, "ground_state": {"method": "r²SCAN+rVV10", "program": "dft", "energy_above_hull_meV_per_atom": 84, "magnetic_order": "none"}, "notes_on_the_results": {"notes": ["Those differ slightly, which adds to the error of any difference between the runs, and can by itself fail a check.", "As cut, the slab has an electric field inside, from a polar cut or from charge that passes between its sides, and it wasn't relaxed. Another termination of this face needn't have one. Such a field tilts a slab's levels, and makes its energy depend on its thickness. So its figures are unreliable, and none is given as a value.", "The remaining notes are on the crystal's structure and ground state.", "Learned potentials relaxed some other structures of this formula and put them higher, and DFT didn't calculate them, so one may still be lower."], "on_the_method": {"known_error": "None applies, since it gives no value."}}, "run_times": {"this_property": ["The learned potential PET-OMat, first guess at the structure, which DFT may not use (8 atoms): 10 s on 4 vCPUs (AMD EPYC).", "The learned potential PET-OMat, screening and relaxations of candidate slabs, 5 runs (at most 128 atoms): from 51 s (1 face) to 3.6 min (14 faces) on 16 vCPUs (AMD EPYC), summing to 7.8 min.", "r²SCAN+rVV10 relaxation in a fixed cell, 2 runs (48 atoms, cell with vacuum): 1.8 min (9 k-points, 7 steps) and 3.4 min (8 k-points, 10 steps) on 16 vCPUs (AMD EPYC).", "r²SCAN+rVV10 single point (48 atoms, 12 k-points, cell with vacuum): 77 s on 16 vCPUs (Intel Xeon).", "r²SCAN+rVV10 single point, 4 runs (8 atoms): from 22 s (168 k-points) to 41 s (153 k-points) on 4 vCPUs, summing to 2.0 min.", "r²SCAN+rVV10 single point (48 atoms, 9 k-points, cell with vacuum): 5 s on one H100 GPU.", "r²SCAN+rVV10 relaxation in a fixed cell, 2 runs (72 atoms, cell with vacuum, 7 steps): 3.7 min (8 k-points) and 4.3 min (9 k-points) on 16 vCPUs (Intel Xeon).", "r²SCAN+rVV10 single point, 23 runs: from 20 s (48 atoms, 4 k-points, cell with vacuum) to 11 min (48 atoms, 49 k-points, cell with vacuum) on 16 vCPUs, summing to 63 min.", "r²SCAN+rVV10 single point with band energies, 2 runs (72 atoms, cell with vacuum): 1.8 min (9 k-points, bands at 14 k-points) and 3.6 min (12 k-points, bands at 17 k-points) on 16 vCPUs.", "r²SCAN+rVV10 single point with band energies, 2 runs (8 atoms, bands at 1 k-point): 12 s (108 k-points) and 28 s (80 k-points) on 4 vCPUs (Intel Xeon).", "HSE06 single point, 3 runs: from 25 s (8 atoms, 80 k-points) to 10 min (48 atoms, 6 k-points, cell with vacuum) on 16 vCPUs (Intel Xeon), summing to 16 min.", "HSE06 single point (8 atoms, 80 k-points): 1.7 min on 16 vCPUs (AMD EPYC).", "Together these used 29 vCPU-hours and 5 s of an H100.", "These runs were for 7 cuts of its faces together."]}}